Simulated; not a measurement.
{"formula": "Li2MnBr4", "space_group": "Cmmm", "property": "relaxed structure and formation energy", "method": {"name": "r²SCAN+U (U = 1.7 eV on Mn)", "program": "dft", "known_error": "On oxides and halides with a U in our tests, it missed measured formation enthalpies by 0.03 eV per atom and volumes by 1% on average. Its competing phases and elements may have used any of our builds. Put on one zero, their energies agreed within 0.13 meV per atom in nine of ten, but about one magnetic run in fifty ended in another state."}, "notes": ["A learned potential took the relaxation's first steps, and DFT finished it. No distortion of lower symmetry was looked for, except any that an order of spins or orbitals brings, so the crystal may be unstable against one.", "The hull is built from a list of measured and predicted phases of these elements, in the same method. Most of those were relaxed by a learned potential and then loosely by DFT, which in a few left the potential's cell as it was.", "The energies of the metals with a U, and of O₂, F₂ and Cl₂, each have a shift that is fitted to measured formation enthalpies.", "A label such as Br1 counts that element's sites, in the structure's order.", "The formation energy is relative to bcc Li, Mn's fitted energy and solid Br₂.", "Its gap is called direct or indirect in the zone of the magnetic cell, which is twice as large as the crystal's primitive cell and folds its bands.", "In our tests on five chlorides and bromides, the gap in r²SCAN with a U was up to 1.5 eV too narrow.", "r²SCAN+U can choose the wrong magnetic order, or give one to a crystal that really has none."], "values": {"formation_energy_eV_per_atom": -1.538, "energy_above_hull_meV_per_atom": 3, "band_gap_eV": 3.86, "gap_is_direct": true, "least_direct_gap_eV": 3.86, "density_g_per_cm3": 3.85, "volume_Å3_per_atom": 23.94, "magnetic_order": "antiferromagnetic", "kind_of_order_is_decided_in_this_method": true, "net_moment_μB_per_formula_unit": 0.0, "dimensions_of_bonding": 3, "is_polar": false, "nearest_neighbours_Å": {"Mn–Br": 2.7, "Li–Br": 2.75}, "neighbours": {"Li": "6 Br (4 at 2.75 and 2 at 2.77 Å) [LiBr₆ octahedron]", "Mn": "6 Br at 2.70 Å [MnBr₆ octahedron]", "Br1": "2 Mn at 2.70 Å and 2 Li at 2.77 Å", "Br2": "1 Mn at 2.70 Å and 4 Li at 2.75 Å"}, "shortest_distances_of_other_pairs_Å": {"Li–Li": 3.89, "Mn–Mn": 3.89, "Li–Mn": 3.9}, "lowest_mixture_of_other_formulas": [{"formula": "LiBr", "space_group": "P6_3mc", "share_of_atoms": 0.571, "formation_energy_eV_per_atom": -1.743, "structure_is_from": "the Materials Project"}, {"formula": "MnBr2", "space_group": "R-3m", "share_of_atoms": 0.429, "formation_energy_eV_per_atom": -1.272, "structure_is_from": "the Materials Project"}], "energy_above_that_mixture_meV_per_atom": 3}, "structure": {"cell": {"a": 7.798, "b": 11.061, "c": 3.885}, "sites": [["Li", "4e", 0.25, 0.25, 0], ["Mn", "2c", 0.5, 0, 0.5], ["Br", "4g", 0.259, 0, 0], ["Br", "4j", 0, 0.2563, 0.5]], "relaxed_in": "r²SCAN+U (U = 1.7 eV on Mn)", "before_relaxation": {"source": "a calculated one from the Materials Project", "space_group": "Cmmm", "cell": {"a": 7.771, "b": 11.007, "c": 3.864}, "sites": [["Li", "4e", 0.25, 0.25, 0], ["Mn", "2c", 0.5, 0, 0.5], ["Br", "4g", 0.259, 0, 0], ["Br", "4j", 0, 0.2564, 0.5]]}}, "notes_on_the_results": {"notes": ["Through its 6 Br, Li shares edges with 4 Li and 4 Mn, and corners with 6 Li (Li–Br–Li 177°). Through its 6 Br, Mn shares edges with 8 Li and 2 Mn.", "The LiBr in the mixture lies 7 meV per atom below its usual form, which is in space group Fm-3m (COD 9008664).", "Another structure of this formula, one from the Materials Project in space group I4/mmm, lies 33 meV per atom above the crystal.", "The relaxed crystal is itself among the listed phases, one from the Materials Project, and the Materials Project or the COD lists a sample in its space group.", "Occupations of the d shells' natural orbitals, out of 1 for each spin, with U = 1.7 eV on Mn: Mn, majority 1.00 × 5 and minority 0.10 × 2, 0.02 × 3."]}, "run_times": {"relaxation_and_ground_state": ["r²SCAN+U single point, 10 runs (spin-polarised): from 7 s (7 atoms, 64 k-points, light settings) to 14 s (14 atoms, 24 k-points, light settings) on 4 vCPUs, summing to 1.7 min.", "r²SCAN+U single point (14 atoms, 120 k-points, spin-polarised): 8 s on 16 vCPUs (AMD EPYC).", "r²SCAN+U relaxation (7 atoms, 54 k-points, spin-polarised, 5 steps): 10 s on 4 vCPUs (AMD EPYC).", "r²SCAN+U single point with band energies, 5 runs (14 atoms, 120 k-points, spin-polarised): from 5 s (bands at 10 k-points) to 18 s (bands at 70 k-points) on 16 vCPUs (AMD EPYC), summing to 52 s.", "Together these used 23 vCPU-minutes."]}}